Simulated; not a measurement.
{"formula": "Cu3(CO3)2(OH)2", "space_group": "P2_1/c", "property": "phonon spectrum", "method": {"name": "harmonic phonons by finite displacements in r²SCAN", "program": "The DFT code for the forces and phonopy 4.13 for the interpolation, with our own scripts for the force constants and sums", "known_error": "In our tests of r²SCAN on magnetic insulators, mostly with a U, the highest optical frequency at Γ, without any longitudinal shift, was typically 1% from the measured one and at worst 35% (17 crystals), and the entropy, which lacks the spins' part, up to 22% too low (4)."}, "notes": ["The force constants are from frozen waves at 8 distinct wavevectors, on a superlattice that is at least 9 Å across.", "Its magnetic state has less symmetry than its space group, as has any distortion that comes with it, which can split modes, and where it makes two kinds of one named point, the softer is listed.", "The LO–TO splitting is from Born charges and ε∞ found by perturbation theory with PBEsol+U, on the crystal as relaxed in PBEsol+U, with a U of 7 eV on Cu, so the longitudinal modes and the highest frequency are less sure than the rest.", "The optical frequencies at Γ are without the shift of the longitudinal modes.", "The sums over the modes are given whether or not the crystal survives to each temperature, and leave out anharmonicity, thermal expansion and the spins' part.", "The forces are those of its calculated ferrimagnetic order at 0 K.", "An instability between the calculated wavevectors could be missed, as could a weak one to a uniform strain.", "The Debye temperature is that of a Debye spectrum with the same mean frequency, and can lie far from the usual one, which rests on the sound waves.", "The dispersion's lines are in the reciprocal axes of the conventional cell, and run from Γ up to the wave that doubles the primitive cell. A point with * is interpolated, which is least sure for the lowest branches, and can make a real mode imaginary. At ζ = 0 the longitudinal modes have their shift for that direction. On a superlattice under 10 Å across, a low mode with * can be off by half or more, as one was in our test of HfVGe. Here the interpolation may well make the lowest modes too soft.", "Wavevectors q are in the reciprocal axes of the conventional cell.", "The remaining notes are on the crystal's structure and ground state.", "r²SCAN can choose the wrong magnetic order, or give one to a crystal that really has none."], "caution": "Some of these results are doubtful; see the notes after them.", "structure": {"cell": {"a": 4.998, "b": 5.87, "c": 10.381, "beta": 92.6}, "sites": [["Cu", "2a", 0, 0, 0], ["Cu", "4e", 0.2528, -0.0003, 0.5838], ["H", "4e", 0.1786, 0.7003, 0.8718], ["C", "4e", 0.3315, 0.1946, 0.8185], ["O", "4e", 0.07, 0.6878, 0.9471], ["O", "4e", 0.1071, 0.0917, 0.8317], ["O", "4e", 0.433, 0.1996, 0.7077], ["O", "4e", 0.4505, 0.2103, 0.4168]], "relaxed_in": "r²SCAN", "starting_structure": "a measured one from the Crystallography Open Database"}, "values": {"has_imaginary_modes": false, "highest_frequency_cm-1": 3616, "optical_frequencies_at_gamma_cm-1": [60, 74, 81, 112, 113, 127, 134, 134, 137, 138, 139, 146, 150, 152, 172, 172, 175, 192, 193, 195, 214, 233, 237, 238, 245, 246, 246, 264, 280, 286, 307, 311, 326, 338, 352, 360, 377, 378, 392, 401, 404, 418, 421, 433, 444, 448, 455, 481, 485, 530, 531, 728, 731, 734, 738, 752, 755, 760, 760, 802, 803, 809, 809, 848, 852, 855, 857, 933, 937, 947, 952, 1095, 1097, 1098, 1100, 1413, 1420, 1437, 1441, 1460, 1465, 1470, 1571, 3593, 3594, 3599, 3600], "highest_longitudinal_frequency_at_gamma_cm-1": 3616, "frequencies_at_zone_boundary_cm-1": {"q = (0, 0, 1/2)": [41, 41, 46, 46, 82, 82, 99, 99, 128, 128, 135, 135, 138, 138, 143, 145, 168, 169, 179, 179, 191, 192, 201, 202, 235, 236, 242, 243, 245, 246, 275, 275, 295, 295, 320, 322, 354, 355, 369, 370, 377, 379, 405, 406, 421, 422, 441, 442, 459, 459, 483, 483, 530, 530, 728, 730, 735, 738, 754, 754, 760, 760, 802, 803, 809, 809, 850, 850, 856, 857, 934, 935, 949, 951, 1096, 1098, 1098, 1100, 1414, 1416, 1441, 1441, 1459, 1464, 1566, 1569, 3594, 3597, 3600, 3602], "q = (0, 1/2, 1/2)": [56, 56, 79, 79, 86, 86, 102, 102, 112, 112, 128, 128, 142, 142, 145, 145, 160, 160, 174, 174, 203, 203, 211, 211, 230, 230, 233, 233, 241, 241, 266, 266, 310, 310, 314, 314, 349, 349, 369, 369, 392, 392, 412, 412, 427, 427, 437, 437, 444, 444, 475, 475, 543, 543, 730, 730, 735, 735, 753, 753, 763, 763, 808, 808, 809, 809, 849, 849, 856, 856, 950, 950, 956, 956, 1095, 1095, 1100, 1100, 1417, 1417, 1436, 1436, 1478, 1478, 1514, 1514, 3593, 3593, 3598, 3598], "q = (0, 1/2, 0)": [58, 58, 81, 81, 88, 88, 102, 102, 106, 106, 132, 132, 134, 134, 147, 147, 161, 161, 184, 184, 192, 192, 214, 214, 230, 230, 232, 232, 240, 240, 262, 262, 306, 306, 327, 327, 341, 341, 370, 370, 395, 395, 416, 416, 422, 422, 434, 434, 445, 445, 476, 476, 544, 544, 730, 730, 735, 735, 753, 753, 763, 763, 808, 808, 810, 810, 849, 849, 856, 856, 950, 950, 956, 956, 1095, 1095, 1100, 1100, 1419, 1419, 1442, 1442, 1466, 1466, 1517, 1517, 3593, 3593, 3598, 3598], "q = (1/2, 0, 0)": [58, 60, 68, 78, 81, 96, 104, 106, 112, 126, 126, 130, 135, 136, 155, 156, 158, 169, 181, 181, 192, 200, 206, 208, 222, 226, 233, 241, 247, 257, 276, 280, 294, 308, 311, 317, 331, 352, 353, 364, 381, 397, 398, 410, 413, 415, 434, 440, 453, 462, 480, 483, 529, 532, 727, 732, 734, 738, 749, 753, 761, 761, 802, 803, 805, 806, 857, 858, 860, 876, 933, 936, 949, 953, 1095, 1096, 1098, 1102, 1433, 1436, 1439, 1471, 1472, 1488, 1491, 1505, 3593, 3595, 3600, 3603], "q = (1/2, 0, 1/2)": [59, 59, 79, 79, 88, 89, 99, 100, 119, 120, 125, 126, 139, 140, 151, 152, 160, 160, 186, 186, 198, 198, 209, 211, 222, 223, 240, 241, 248, 249, 281, 282, 292, 292, 315, 316, 344, 345, 361, 362, 382, 383, 403, 405, 414, 415, 441, 443, 456, 457, 481, 481, 530, 531, 728, 730, 735, 738, 752, 752, 760, 760, 802, 803, 805, 806, 857, 858, 867, 868, 934, 934, 951, 951, 1095, 1096, 1100, 1101, 1429, 1429, 1455, 1457, 1487, 1490, 1493, 1494, 3594, 3595, 3601, 3602], "q = (1/2, 1/2, 0)": [78, 78, 84, 84, 96, 96, 104, 104, 117, 117, 123, 123, 136, 136, 146, 146, 158, 158, 165, 165, 196, 196, 210, 210, 228, 228, 233, 233, 245, 245, 279, 279, 302, 302, 315, 315, 336, 336, 373, 373, 395, 395, 414, 414, 422, 422, 432, 432, 440, 440, 475, 475, 542, 542, 730, 730, 734, 734, 752, 752, 760, 760, 805, 805, 807, 807, 855, 855, 867, 867, 949, 949, 954, 954, 1096, 1096, 1099, 1099, 1424, 1424, 1452, 1452, 1479, 1479, 1495, 1495, 3595, 3595, 3599, 3599], "q = (1/2, 1/2, 1/2)": [79, 79, 87, 87, 90, 90, 106, 106, 119, 119, 123, 123, 136, 136, 147, 147, 158, 158, 176, 176, 181, 181, 217, 217, 228, 228, 229, 229, 245, 245, 276, 276, 304, 304, 317, 317, 343, 343, 364, 364, 398, 398, 407, 407, 428, 428, 433, 433, 439, 439, 475, 475, 542, 542, 730, 730, 734, 734, 753, 753, 759, 759, 805, 805, 807, 807, 858, 858, 864, 864, 949, 949, 954, 954, 1097, 1097, 1099, 1099, 1424, 1424, 1455, 1455, 1475, 1475, 1496, 1496, 3594, 3594, 3599, 3599]}, "dispersion_cm-1": {"(ζ, 0, 0)": {"ζ = 0": [0, 0, 0, 60, 74, 81, 112, 113, 127, 134, 134, 137, 139, 139, 146, 150, 152, 171, 172, 175, 192, 195, 201, 214, 233, 237, 239, 245, 246, 248, 264, 280, 286, 307, 314, 326, 351, 352, 360, 377, 378, 392, 404, 404, 418, 421, 433, 444, 455, 456, 481, 485, 529, 531, 728, 731, 734, 739, 752, 755, 760, 760, 802, 803, 809, 809, 852, 855, 857, 870, 933, 937, 947, 954, 1095, 1097, 1098, 1100, 1420, 1437, 1441, 1460, 1465, 1470, 1478, 1571, 3594, 3598, 3599, 3606], "ζ = 1/4*": [34, 35, 68, 72, 80, 90, 93, 108, 123, 124, 125, 130, 137, 146, 149, 152, 154, 165, 181, 182, 193, 195, 204, 214, 231, 234, 242, 243, 245, 249, 274, 281, 288, 291, 318, 325, 334, 355, 361, 372, 379, 384, 401, 407, 417, 423, 438, 447, 453, 454, 480, 484, 530, 531, 727, 731, 735, 738, 751, 753, 760, 762, 802, 803, 807, 807, 855, 856, 860, 872, 933, 936, 948, 953, 1095, 1096, 1098, 1102, 1426, 1437, 1439, 1466, 1471, 1475, 1483, 1540, 3593, 3596, 3602, 3604], "ζ = 1/2": [58, 60, 68, 78, 81, 96, 104, 106, 112, 126, 126, 130, 135, 136, 155, 156, 158, 169, 181, 181, 192, 200, 206, 208, 222, 226, 233, 241, 247, 257, 276, 280, 294, 308, 311, 317, 331, 352, 353, 364, 381, 397, 398, 410, 413, 415, 434, 440, 453, 462, 480, 483, 529, 532, 727, 732, 734, 738, 749, 753, 761, 761, 802, 803, 805, 806, 857, 858, 860, 876, 933, 936, 949, 953, 1095, 1096, 1098, 1102, 1433, 1436, 1439, 1471, 1472, 1488, 1491, 1505, 3593, 3595, 3600, 3603]}, "(0, ζ, 0)": {"ζ = 0": [0, 0, 0, 61, 74, 81, 112, 113, 127, 134, 134, 137, 138, 143, 146, 151, 152, 171, 171, 175, 193, 195, 196, 214, 233, 238, 238, 246, 247, 247, 264, 280, 286, 311, 321, 326, 338, 352, 360, 377, 378, 392, 401, 404, 418, 422, 437, 444, 448, 455, 485, 505, 529, 531, 728, 731, 734, 738, 752, 755, 760, 761, 803, 806, 809, 809, 847, 853, 855, 857, 933, 937, 952, 965, 1095, 1098, 1098, 1101, 1413, 1437, 1441, 1447, 1465, 1470, 1479, 1571, 3593, 3594, 3599, 3600], "ζ = 1/4*": [32, 43, 61, 63, 83, 87, 103, 106, 121, 121, 128, 135, 139, 140, 144, 150, 156, 166, 179, 184, 189, 194, 203, 213, 230, 233, 237, 238, 241, 246, 264, 278, 291, 311, 320, 329, 338, 348, 362, 380, 385, 398, 401, 407, 420, 423, 439, 439, 445, 451, 481, 490, 536, 539, 728, 732, 732, 738, 753, 754, 761, 762, 805, 807, 809, 810, 848, 851, 855, 857, 940, 942, 954, 963, 1095, 1097, 1099, 1100, 1414, 1428, 1438, 1450, 1461, 1469, 1493, 1551, 3593, 3594, 3599, 3599], "ζ = 1/2": [58, 58, 81, 81, 88, 88, 102, 102, 106, 106, 132, 132, 134, 134, 147, 147, 161, 161, 184, 184, 192, 192, 214, 214, 230, 230, 232, 232, 240, 240, 262, 262, 306, 306, 327, 327, 341, 341, 370, 370, 395, 395, 416, 416, 422, 422, 434, 434, 445, 445, 476, 476, 544, 544, 730, 730, 735, 735, 753, 753, 763, 763, 808, 808, 810, 810, 849, 849, 856, 856, 950, 950, 956, 956, 1095, 1095, 1100, 1100, 1419, 1419, 1442, 1442, 1466, 1466, 1517, 1517, 3593, 3593, 3598, 3598]}, "(0, 0, ζ)": {"ζ = 0": [0, 0, 0, 60, 74, 81, 112, 113, 127, 134, 135, 137, 139, 142, 146, 150, 152, 171, 172, 175, 192, 193, 195, 214, 233, 237, 240, 245, 246, 247, 264, 280, 286, 307, 320, 326, 346, 351, 360, 377, 378, 392, 404, 409, 418, 421, 433, 445, 455, 466, 481, 486, 529, 531, 728, 731, 734, 739, 752, 755, 760, 761, 802, 803, 809, 809, 848, 852, 855, 857, 933, 937, 947, 952, 1095, 1097, 1098, 1100, 1413, 1420, 1437, 1441, 1460, 1465, 1560, 1571, 3594, 3598, 3599, 3605], "ζ = 1/4*": [21, 24, 44, 55, 64, 89, 106, 108, 125, 132, 135, 138, 139, 140, 141, 146, 164, 171, 175, 176, 191, 194, 195, 210, 233, 238, 239, 245, 245, 247, 268, 283, 284, 305, 320, 324, 348, 355, 361, 377, 378, 384, 404, 411, 415, 424, 436, 444, 456, 464, 482, 485, 530, 531, 728, 731, 735, 738, 753, 754, 760, 761, 802, 803, 809, 809, 849, 851, 855, 857, 933, 936, 948, 952, 1095, 1098, 1098, 1100, 1414, 1418, 1439, 1441, 1460, 1465, 1563, 1570, 3594, 3598, 3599, 3604], "ζ = 1/2": [41, 41, 46, 46, 82, 82, 99, 99, 128, 128, 135, 135, 138, 138, 143, 145, 168, 169, 179, 179, 191, 192, 201, 202, 235, 236, 242, 243, 245, 246, 275, 275, 295, 295, 320, 322, 354, 355, 369, 370, 377, 379, 405, 406, 421, 422, 441, 442, 459, 459, 483, 483, 530, 530, 728, 730, 735, 738, 754, 754, 760, 760, 802, 803, 809, 809, 850, 850, 856, 857, 934, 935, 949, 951, 1096, 1098, 1098, 1100, 1414, 1416, 1441, 1441, 1459, 1464, 1566, 1569, 3594, 3597, 3600, 3602]}}, "density_of_states": {"bin_width_cm-1": 200, "percent_of_modes": [24, 23, 13, 9, 13, 4, 0, 9, 0, 0, 0, 0, 0, 0, 0, 0, 0, 3, 1]}, "mean_frequency_cm-1": 677, "mean_frequency_by_element_cm-1": {"Cu": 209, "H": 1708, "C": 998, "O": 515}, "debye_temperature_of_the_mean_frequency_K": 1299, "widest_gap_cm-1": 2021, "branch_groups": [{"branches": 52, "range_cm-1": [0, 505], "kinetic_energy_percent": {"O": 60, "Cu": 34}}, {"branches": 2, "range_cm-1": [529, 544], "kinetic_energy_percent": {"O": 87}}, {"branches": 4, "range_cm-1": [726, 739], "kinetic_energy_percent": {"O": 91}}, {"branches": 4, "range_cm-1": [749, 763], "kinetic_energy_percent": {"O": 89}}, {"branches": 4, "range_cm-1": [802, 810], "kinetic_energy_percent": {"C": 73, "O": 23}}, {"branches": 4, "range_cm-1": [847, 876], "kinetic_energy_percent": {"H": 84, "O": 13}}, {"branches": 4, "range_cm-1": [933, 965], "kinetic_energy_percent": {"H": 92}}, {"branches": 4, "range_cm-1": [1095, 1102], "kinetic_energy_percent": {"O": 100}}, {"branches": 8, "range_cm-1": [1413, 1571], "kinetic_energy_percent": {"C": 72, "O": 27}}, {"branches": 4, "range_cm-1": [3592, 3616], "kinetic_energy_percent": {"H": 94}}], "zero_point_energy_meV_per_atom": 126.0, "vibrational_free_energy_meV_per_atom": {"50 K": 126, "100 K": 124, "200 K": 117, "298 K": 103, "600 K": 33, "1000 K": -107}, "vibrational_entropy_J_per_K_mol_atoms": {"50 K": 1.3, "100 K": 4.3, "200 K": 10.6, "298 K": 15.8, "600 K": 28.1, "1000 K": 38.9}, "isochoric_heat_capacity_J_per_K_mol_atoms": {"50 K": 2.6, "100 K": 6.5, "200 K": 11.6, "298 K": 14.8, "600 K": 19.9, "1000 K": 22.3}, "isochoric_specific_heat_at_298_K_J_per_g_K": 0.646, "mean_on_site_force_constant_N_per_m": {"Cu": 234, "H": 272, "C": 879, "O": 414}, "rms_displacement_along_one_axis_at_298_K_Å": null, "rms_displacement_along_one_axis_at_0_K_Å": null, "rms_displacement_by_axis_at_298_K_Å": null}, "measured": ["The measured standard entropy is 16.96 J/(K·mol of atoms), at 298 K (assessed by Robie and Hemingway, U.S. Geological Survey Bulletin 2131, 1995).", "A measured entropy includes any share of the spins and of the conduction electrons, and what expansion adds, which a value at a fixed volume leaves out.", "Measured: standard entropy 254.4 J/(mol K), or 16.96 J/(K·mol of atoms) (azurite, 298 K).", "Measured: standard entropy 254.4 J/(mol K) (azurite, 298 K)."], "ground_state": {"method": "r²SCAN", "program": "dft", "energy_above_hull_meV_per_atom": 0, "magnetic_order": "ferrimagnetic", "kind_of_order_is_decided_in_this_method": false}, "notes_on_the_results": {"notes": ["No mode is imaginary at the wavevectors that were calculated. Between them the interpolation dips to 12i cm⁻¹ in a few modes, which is probably its own error. Calculated directly at q = (1/8, 0, −1/4), where it gave 12i, the lowest mode is 25 cm⁻¹.", "The zone's boundary is listed only where a wave doubles the cell. The softest mode there has 57% of its kinetic energy on Cu and 37% on O, and moves the atoms mostly along a.", "The displacements are unsettled and may be far off, and the sums at 50 to 200 K are less sure than the rest, since they rest on the longest waves, which the interpolation makes too soft.", "The remaining notes are on the crystal's structure and ground state.", "The magnetic order is undecided, since the lowest states are too close to rank with confidence.", "The gap depends on the order: in r²SCAN and on the same k-points, another state, with opposed spins and no net moment, has a gap that is 0.10 eV wider.", "In its magnetic order, a distortion shifts atoms by up to 0.01 Å, which is averaged out in the structure that is given.", "Without a U, the gap in r²SCAN of a compound with moments on an open d shell can be several times too narrow."]}, "run_times": {"this_property": ["r²SCAN single point, 452 runs (spin-polarised): from 29 s (30 atoms, 96 k-points) to 9.1 min (240 atoms, 12 k-points) on 16 vCPUs, summing to 14 h.", "PBEsol+U single point, 2 runs (30 atoms, 36 k-points, spin-polarised): 26 to 28 s each on 4 vCPUs (AMD EPYC).", "PBEsol+U single point (30 atoms, 140 k-points, spin-polarised): 39 s on 16 vCPUs (AMD EPYC).", "PBEsol+U search for the lowest filling of the orbitals (30 atoms, 8 k-points, spin-polarised, light settings): 23 s on 4 vCPUs (AMD EPYC).", "PBEsol+U relaxation (30 atoms, 36 k-points, spin-polarised, 8 steps): 30 s on 16 vCPUs (AMD EPYC).", "PBEsol+U single point with band energies, 3 runs (30 atoms, 140 k-points, spin-polarised): from 33 s (bands at 10 k-points) to 44 s (bands at 75 k-points) on 16 vCPUs (AMD EPYC), summing to 1.9 min.", "PBEsol+U DFPT permittivity and Born charges with their ground state (30 atoms, 48 k-points, further k-points of its own for the field's response, spin-polarised): 68 s on 16 vCPUs (AMD EPYC).", "phonopy, phonon spectrum and thermal properties from given force constants (30 atoms): 10 s on 4 vCPUs (AMD EPYC).", "phonopy, phonon density of states from given force constants (30 atoms): 6 s on 4 vCPUs (AMD EPYC).", "phonopy, phonon dispersion from given force constants (30 atoms): 2 s on 4 vCPUs (AMD EPYC).", "Together these used 227 vCPU-hours."]}}